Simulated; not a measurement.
{"defect": "one of the stack's own Ge–Ge bonds", "place": "0.3 Å into the Ge from interface 1, Ge(001) under GeO₂", "stack": "GeO₂ on Ge(001) (model 2)", "series": ["the bonds between two cations or two anions in one stack, in a stack of GeO₂ on Ge(001) (model 2)"], "model": "The clean cell has 192 atoms and is 11.4 × 11.4 Å in the plane. It repeats 18 Å of Ge and 10 Å of amorphous GeO₂, with no vacuum. In the plane the Ge has r²SCAN's lattice constant (a = 5.677 Å). The film is one small, fully bonded network of about 3.7 g/cm³, which stands in for the glass. The channel's atoms with one, two and three bonds to O number 3, 6 and 1 at interface 1, and 3, 3 and 4 at interface 2. The cell is one of 48 networks that were annealed by switching bonds under a model of springs, with four H atoms on chosen sorts of site. The learned potential PET-MAD relaxed the lowest, and r²SCAN chose among eight for a low energy, a clean gap, a small field in the channel and a usual density. The cell was aged until 47 anneals and pushes with PET-MAD proposed nothing that r²SCAN put 0.01 eV lower. r²SCAN then relaxed its atoms and its period. A real interface has many local structures, and this is only one.", "method": "Plane-wave PAW DFT in our DFT code, with waves that fade out about a cutoff of 510 eV and end at 561, the one k-point (¼, ¼, ¼) and 0.01 eV of Gaussian smearing. The meta-GGA r²SCAN and the screened hybrid HSE06 each relaxed all the atoms, at a fixed lattice. The learned potential PET-MAD, which knows no charge, relaxed 44 starts near this site and proposed 12 forms. Rough neutral single points, and then the relaxed states' orbitals, suggested which charges could be stable with the Fermi level between about -1.6 and 2.0 eV on HSE06's scale below. No charge past ±4 was tried, nor past ±2 in a cell that differs from the clean one only by an O atom or an added H. r²SCAN relaxed the likeliest forms, and some that were built by rule, with the charge +2, +1 or 0. In each charge that it held, it also relaxed any new form among the lowest two that another learned potential found from those forms and 32 or more distortions. That search had two rounds, whose starts and forms are counted together, repeats included. The second had more and other distortions, and handed up to twice as many forms to r²SCAN. HSE06 relaxed the lowest of them and further starts, with the charge +2, +1 or 0. Each charge's lowest state was then solved again, in every functional, with a free spin and a search for lower electronic states. A charge counts only if it stays at the defect. Its periodic images are removed by this study's own solution of Komsa and Pasquarello's model, with a Gaussian charge and a fitted dipole between layers of calculated permittivity, lined up at the far atoms. As a check, HSE06 relaxed each state again in a cell of twice the area, without that search. A layer's band edges are calculated apart, in the same functional on a k-mesh, and lined up by the potential at its inner atoms. They are the bulk material's, and lack a thin layer's confinement, though a monolayer's are those of the lone sheet. A crystal's have r²SCAN's shift from spin–orbit coupling, which nothing else has, and a glass's lie in the tails of its bands. No energy has vibrations or temperature.", "known_errors": "Against 10 measured levels of dangling bonds at Si and SiC under SiO₂, HSE06 was 0.58 eV off on average (28% of the gap). That failed our check, as it did no better between like cases than predicting no change. On Si its +1/0 levels were on average 0.31 eV too low (28%), and its 0/−1 levels 0.13 eV too high (12%). On SiC those of a C adatom over a second-layer C, which may not be the measured centre, were 2.01 eV too high (62%). Against 46 measured levels of main-group defects in bulk crystals, placed in the middle of such stacks' channels, HSE06 gave a value for 43, and was 0.13 eV off on average (7% of the gap). That missed our marks, but beat predicting no change between like cases. Against 24 measured levels of transition metals placed likewise, HSE06 was 0.18 eV off on average (13% of the gap). That passed our check. Against 9 measured levels in insulators, which are less surely assigned, HSE06 gave a value for 7, and was 0.54 eV off on average (8% of the insulator's calculated gap), mostly too low. That missed our marks, but beat predicting no change between like cases. Against 36 measured valence offsets at insulators, HSE06 was 0.73 eV off on average (36% of their size), mostly too low. That missed our marks, but beat predicting no change between like cases. HSE06's isotropic hyperfine couplings were a median of 22% from 9 measured ones. That missed our marks, but beat predicting no change between like cases. This stack's HSE06 barrier for holes from Ge into amorphous GeO₂, as a mean over its interfaces, is 0.71 eV (18%) under the median of 3 laboratories' measurements, which span 0.9 eV. A 4×4 k-mesh moved r²SCAN's formation energies of seven defects by up to 0.03 eV (about 1%) in a stack on Si that is 12 Å wide, and a Si vacancy's by 0.18 eV (about 5%) in one of 11 Å. The search for forms had one round unless the method says two, and it can miss a lower one, above all in a glass. After one round, a harder search put some charge over 0.1 eV lower in r²SCAN in 18 of 70 random defects, by 0.55 eV on average (19% of those formation energies) and up to 1.3. After two, a third round did so in 8 of 50 others, by 0.47 eV on average (23% of those formation energies) and up to 1.0. A state with fewer than two unpaired electrons had our DFT code's light search for lower electronic states, and its standard one lowered none of 180 such states. In 139 defects, VASP's r²SCAN levels on the same structures differed by 0.02 eV on average (0.8% of the first layer's HSE06 gap).", "notes": ["The clean stack has this site as it stands, so the formation energies are only those of charging or reshaping it.", "At a level outside the gap of Ge, one of the two charges would in time give its carrier to those bands. It stays at the defect here, since this thin cell's gap is wider or its own atoms hold it."], "conventions": "Edges, levels and orbitals count from each functional's own valence edge of Ge, where that layer comes nearest to the defect. A formation energy has the Fermi level there. Atoms keep their numbers in the clean stack. The near atoms' places count from the defect's centre, with z across the layers. Each is at its periodic image nearest that, so a bond may cross the cell's edge. An IAO charge is an atom's charge in our DFT code's intrinsic atomic orbitals. A distortion includes any shift of whole layers against each other, which so small a cell can exaggerate.", "the_site_in_the_clean_stack_in_HSE06": {"atoms": [{"atom": "Ge97", "bonds_angstrom": ["O 1.783", "Ge 2.402", "Ge 2.412", "Ge 2.436"], "bond_angles_degrees": [103.1, 106.7, 107.3, 108.6, 115.2, 116.1], "iao_charge": 0.47}, {"atom": "Ge106", "bonds_angstrom": ["O 1.758", "O 1.788", "Ge 2.436", "Ge 2.543"], "bond_angles_degrees": [96.0, 104.0, 111.0, 112.6, 113.5, 119.8], "iao_charge": 0.88}]}, "band_edges_eV": {"HSE06": {"Ge": {"valence": 0.0, "conduction": 0.67}, "amorphous GeO₂": {"valence": -3.23, "conduction": 1.95}}, "HISS": {"Ge": {"valence": 0.0, "conduction": 0.93}, "amorphous GeO₂": {"valence": -3.71, "conduction": 2.57}}, "TASK": {"Ge": {"valence": 0.0, "conduction": 0.73}, "amorphous GeO₂": {"valence": -2.81, "conduction": 2.42}}, "r²SCAN": {"Ge": {"valence": 0.0, "conduction": 0.26}, "amorphous GeO₂": {"valence": -2.55, "conduction": 1.39}}, "G₀W₀ from HSE06, in the bulk crystal, on HSE06's scale, with no like correction to the defect's levels": {"known_error": "G₀W₀'s edges aren't shown to be better than the hybrids'.", "Ge": {"valence": -0.51, "conduction": 0.27}}}, "lowest held charges as the Fermi level rises through the gap of Ge": {"HSE06": ["0"], "HISS": ["0"], "TASK": ["0"], "r²SCAN": ["0"]}, "charge_transition_levels": [{"charges": "+2/0", "eV": {"HSE06": -0.91, "HISS": -0.9, "TASK": -1.2, "r²SCAN": -1.05}, "against Ge": {"under the valence edge": ["HSE06", "HISS", "TASK", "r²SCAN"]}, "in_HSE06": {"both_charges_can_be_the_lowest": true, "mass_weighted_distortion_angstrom_root_u": 13.2, "note": "The two charges differ in their bonds, so the distortion and any relaxation energy include that rebonding, which may have a barrier.", "from the edges of Ge, eV": {"over_valence": -0.91, "under_conduction": 1.57}, "from the edges of amorphous GeO₂, eV": {"over_valence": 2.32, "under_conduction": 2.86}, "eV in a cell of twice the area": -0.92}}], "charge_states": [{"charge": "+2", "formation_energy_eV": {"HSE06": 1.82, "HISS": 1.8, "r²SCAN": 2.11}, "in_HSE06": {"net_spin_moment_mu_B": 0, "atoms": [{"atom": "Ge97", "bonds_angstrom": {"O157": 1.722, "Ge90": 2.396, "Ge92": 2.44}, "bond_angles_degrees": [110.7, 113.1, 123.9], "iao_charge": 0.76, "iao_charge_in_the_clean_stack": 0.47}, {"atom": "Ge106", "bonds_angstrom": {"O134": 1.735, "O153": 1.805, "O135": 2.018, "Ge2": 2.504}, "bond_angles_degrees": [80.5, 107.6, 111.8, 115.7, 117.5, 119.1], "iao_charge": 1.17, "iao_charge_in_the_clean_stack": 0.88}], "distances_across_the_defect_angstrom": {"Ge97–Ge106": 3.66}, "new_bonds_angstrom": {"Ge106–O135": 2.02}, "broken_bonds_angstrom": {"Ge97–Ge106": 3.66}, "largest_move_of_a_host_atom_angstrom": {"within 5 Å": 0.99, "beyond": 0.33}, "localised_orbitals": [{"eV": 0.24, "spin": "both", "filling": 0.0, "share_on_the_near_atoms": 0.72, "largest_shares": {"Ge97": 0.35, "Ge92": 0.06, "Ge90": 0.05}}], "included_correction_for_periodic_images_eV": 0.28, "near_atoms_angstrom": {"Ge97": [-0.76, 0.84, -0.93], "O153": [1.46, 0.79, 0.98], "Ge106": [1.44, -0.98, 1.35], "O134": [-0.14, -1.37, 1.95], "O157": [-1.88, 1.88, -0.12], "Ge92": [-1.92, -1.04, -1.96], "Ge90": [1.04, 2.04, -1.97], "Ge2": [2.35, -2.53, -0.39], "H98": [1.79, 2.94, -0.98], "O165": [-3.23, -1.3, 1.06], "Ge110": [2.95, 1.29, 1.82], "Ge126": [-2.83, -2.44, -0.2], "Ge91": [-0.74, -1.23, 3.62], "O135": [2.87, -0.39, 2.65], "O139": [-0.09, 0.35, 4.02], "Ge118": [-3.23, 2.99, -0.58], "Ge81": [-0.56, 3.4, -3.26], "O175": [2.81, -3.74, 0.82], "Ge86": [-3.42, 0.41, -3.32]}}, "change of HSE06's formation energy in a cell of twice the area, eV": 0.03, "higher_forms_without_the_electronic_search": {"r²SCAN": [{"eV_higher": 0.25, "net_spin_moment_mu_B": 0, "new_bonds_angstrom": {"Ge90–Ge92": 2.58, "Ge97–O154": 2.1, "Ge97–O165": 2.14, "Ge106–O135": 2.07}, "broken_bonds_angstrom": {"Ge90–Ge97": 3.63, "Ge92–Ge97": 3.36, "Ge97–Ge106": 3.56}}]}}, {"charge": "0", "formation_energy_eV": {"HSE06": 0.0, "HISS": 0.0, "r²SCAN": 0.0}, "in_HSE06": {"net_spin_moment_mu_B": 0, "atoms": [{"atom": "Ge97", "bonds_angstrom": {"O157": 1.783, "Ge90": 2.402, "Ge92": 2.412, "Ge106": 2.436}, "bond_angles_degrees": [103.1, 106.8, 107.3, 108.6, 115.2, 116.1], "iao_charge": 0.47, "iao_charge_in_the_clean_stack": 0.47}, {"atom": "Ge106", "bonds_angstrom": {"O134": 1.759, "O153": 1.788, "Ge97": 2.436, "Ge2": 2.542}, "bond_angles_degrees": [96.0, 104.1, 110.9, 112.6, 113.5, 119.8], "iao_charge": 0.88, "iao_charge_in_the_clean_stack": 0.88}], "distances_across_the_defect_angstrom": {"Ge97–Ge106": 2.44}, "largest_move_of_a_host_atom_angstrom": {"within 5 Å": 0.01, "beyond": 0.01}, "included_correction_for_periodic_images_eV": 0.0, "near_atoms_angstrom": {"Ge97": [-0.7, 0.62, -0.79], "Ge106": [0.7, -0.62, 0.79], "O153": [1.46, 0.82, 1.53], "O134": [-0.29, -1.52, 1.93], "O157": [-1.85, 1.76, -0.05], "Ge90": [0.9, 1.93, -2.01], "Ge92": [-1.94, -1.01, -2.07], "Ge2": [2.14, -2.39, -0.31], "H98": [1.74, 2.79, -1.06], "O165": [-3.26, -1.26, 0.92], "Ge126": [-2.87, -2.41, -0.33], "Ge110": [3.1, 1.22, 1.91], "Ge91": [-0.82, -1.25, 3.57], "O139": [-0.23, 0.34, 3.99], "Ge118": [-3.14, 2.83, -0.62], "O175": [2.68, -3.59, 0.91], "O135": [3.75, -0.24, 2.61], "Ge81": [-0.57, 3.36, -3.31], "Ge86": [-3.48, 0.35, -3.38]}}, "change of HSE06's formation energy in a cell of twice the area, eV": 0.0}], "charges_tried_and_not_held": {"HSE06": {"+1": "a hole lay in the stack's own filled states, wholly or in part"}, "r²SCAN": {"+1": "a hole lay in the stack's own filled states, wholly or in part"}}, "agreement_of_the_functionals": {"formation_energies_of_one_sign": "1 of 1"}, "run_times": ["r²SCAN relaxation in our DFT code, 12 runs (192 atoms): 68 to 1,248 s each on 16 vCPUs (AMD EPYC, Intel Xeon, Intel Xeon Platinum 8488C).", "search of the defect's forms with the learned potential PET-MAD, 2 runs (192 atoms): 216 to 241 s each on 16 vCPUs (AMD EPYC).", "r²SCAN single point with a search for lower states in our DFT code, 3 runs (192 atoms): 164 to 266 s each on 16 vCPUs (AMD EPYC, Intel Xeon 6975P-C).", "r²SCAN rough single points on the proposed forms in our DFT code, 2 runs (192 atoms): 51 to 117 s each on 16 vCPUs (AMD EPYC).", "relaxations with a learned potential, and not DFT, 4 runs (192 atoms): 5 to 10 s each on one shared H100.", "HSE06 relaxation in our DFT code, 4 runs (192 atoms): 259 to 3,146 s each on 32 vCPUs (AMD EPYC, Intel Xeon).", "HSE06 single point with a search for lower states in our DFT code (192 atoms): 41 s on one H200.", "HSE06 single point with a search for lower states in our DFT code, 2 runs (192 atoms): 42 to 44 s each on one H100.", "HISS single point with a search for lower states in our DFT code, 2 runs (192 atoms): 57 to 58 s each on one H100.", "HISS single point with a search for lower states in our DFT code (192 atoms): 61 s on one H200.", "TASK single point with a search for lower states in our DFT code, 2 runs (192 atoms): 13 s each on one H100.", "TASK single point with a search for lower states in our DFT code (192 atoms): 150 s on 16 vCPUs (AMD EPYC).", "r²SCAN relaxation in our DFT code (192 atoms): 16 s on one H100.", "HSE06 relaxation in our DFT code (384 atoms): 1,044 s on 60 vCPUs (AMD EPYC).", "HSE06 relaxation in our DFT code, 2 runs (384 atoms): 41 to 60 s each on one H100."]}